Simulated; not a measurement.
{"formula": "Tl3SbS3", "space_group": "R3m", "property": "point defect", "of": {"defect": "Br on S's site"}, "method": {"name": "HSE06 supercell at one k-point, with the atoms held where r²SCAN+rVV10 left them after a search in PBEsol, and corrected for its size", "program": "VASP 6.6.1, with our DFT code for the band gap and the permittivities, and pydefect 0.10.1 for the correction"}, "notes": ["Charges from +3 to −3 were calculated, in a supercell of 56 atoms whose images lie 12.1 Å apart. There, at one mean-value k-point, away from Γ, VASP relaxed 23 defect structures with PBEsol, and then, with r²SCAN+rVV10, the best at each charge that the defect held. A relaxation stops, often at its first step in the second functional, once it is predicted to gain under 4 meV more in the first or 8 meV in the second, and that gain is counted. One that runs out of steps may have up to 50 meV left. The size correction (after Kumagai and Oba) uses a static permittivity of 18 to 24 by axis.", "Only the nearest neighbours are listed, so longer bonds may be left out.", "The remaining notes are on the crystal's structure and ground state.", "The gap in r²SCAN+rVV10 is typically 20 to 30% too narrow, by our tests.", "With spin–orbit coupling a gap in r²SCAN+rVV10 is usually too narrow, so it needn't be nearer the real one than the gap without."], "caution": "Some of these results are doubtful; see the notes after them.", "structure": {"cell": {"a": 9.525, "c": 7.39}, "sites": [["Tl", "9b", 0.128, 0.872, 0], ["Sb", "3a", 0, 0, 0.5694], ["S", "9b", 0.13, 0.87, 0.411]], "relaxed_in": "r²SCAN+rVV10", "starting_structure": "a calculated one from the Materials Project"}, "values": {"host_band_gap_eV": 1.93, "stable_charges": [1, 0], "further_charges_may_be_stable": true, "transition_levels": [{"charges": "+1/0", "above_valence_band_eV": null, "below_conduction_band_eV": null}]}, "ground_state": {"method": "r²SCAN+rVV10", "program": "our DFT code", "energy_above_hull_meV_per_atom": 0, "magnetic_order": "none"}, "notes_on_the_results": {"notes": ["VASP then ran HSE06 on four of the defect's structures and on the perfect cell, with the atoms held. Those are the states that were stable in r²SCAN or might become so, and the hybrid hasn't tested any other charge. The valence-band top is the perfect cell's highest level, moved by r²SCAN's step from its k-point to the true top, and the gap of 1.9 eV is HSE06's by our DFT code. These values leave out spin–orbit coupling, which narrows the ground state's gap by 0.32 eV.", "As the Fermi level rises through the gap, the defect's charge goes from +1 to 0. (+1/0) isn't settled: at a charge of 0, the study in r²SCAN, with self-interaction taken out, traps its electron, and the hybrid binds it less than that study does, and by under 0.6 eV if at all, on a structure from that study. Whatever that state's energy, the charges +1 and −1 cross 1.83 eV above the valence-band top and 0.10 eV below the conduction-band bottom, so the donor level is at least that deep. It isn't known whether the defect can turn negative.", "Counting from the valence-band top, the study from r²SCAN+rVV10's energies, in the same gap, has (+1/0) at 1.52 eV. That study's energy at a charge of 0 isn't plain r²SCAN's, whose self-interaction tends to spread a carrier. The trapped electron's energy is taken from its orbital, as calculated in the same structure without that carrier. Not all of that study's levels are settled.", "At a charge of +1, it has 1 Sb at 2.84 Å and 3 Tl at 3.21 to 3.28 Å, where S had 1 Sb at 2.44 Å and 3 Tl at 3.03 Å.", "With self-interaction taken out, the study in r²SCAN traps an electron 0.41 eV from the conduction-band bottom, at a charge of 0. Methods can differ by half an eV or more on such a carrier, even on one structure.", "These further numbers aren't settled. A state at a charge of 0 isn't counted, since a carrier is bound less than in r²SCAN with its self-interaction taken out. If it is counted, then by HSE06's own states, at +1, 0 and −1, (+1/0) lies 0.30 eV below the conduction-band bottom.", "No starting structure put a second electron into the first one's distortion, so a state with two may lie lower than any here, which would deepen its level or add one."], "on_the_method": {"known_error": "Twenty donors' levels were 0.13 eV from measured ones on average, but the eight deeper than 0.1 eV were 0.3 off and the worst 1.2."}}, "run_times": {"this_property": ["Our DFT code, r²SCAN single point, 2 runs (7 atoms): 7 s (54 k-points) and 9 s (6×6×6 k-mesh) on 4 vCPUs (AMD EPYC).", "Our DFT code, r²SCAN single point with band energies, 3 runs (7 atoms, 54 k-points): from 7 s (bands at 12 k-points) to 13 s (bands at 62 k-points) on 4 vCPUs (AMD EPYC), summing to 32 s.", "Our DFT code, HSE06 single point with band energies (7 atoms, 54 k-points, bands at 2 k-points): 30 s on 16 vCPUs (AMD EPYC).", "Our DFT code, r²SCAN single point with band energies (7 atoms, 100 k-points, bands at 4 k-points): 7 s on 4 vCPUs (AMD EPYC).", "Our DFT code, r²SCAN DFPT Γ-point phonons, permittivity and Born charges with their ground state (7 atoms, 100 k-points, further k-points of its own for the field's response): 26 s on 16 vCPUs (AMD EPYC).", "pydefect, finite-size charge corrections, 35 runs: 2 to 3 s each on 4 vCPUs (AMD EPYC), summing to 80 s.", "Its runs, timed or not, include those on the perfect crystal, and the semilocal search for the defect's structures."]}}